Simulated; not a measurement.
{"material": "amorphous SiO₂/largely crystalline HfO₂ with an oxide layer of 75% Ag and 25% Be", "family": "dipole layers between amorphous silica and largely crystalline hafnia", "design": {"dopant": "Be", "codopant": "Ag", "share": 75}, "added_cations_1e14_per_cm2": {"Ag": 5.44, "Be": 1.81}, "method": "Learned potentials made this structure. NEP89 quenched the two films, and PET-MAD relaxed them, and then, with every mass set to 25 u, melted the middle of the stack at 5000 K, held it at 3200 K for 4.5 ps, cooled it to 1400 K in 9 ps and then to 100 K, and relaxed it. r²SCAN at 500 eV (PAW, Γ point, dipole correction) then relaxed it for up to 12 steps, towards 0.12 eV/Å. Atoms tagged 0 stayed where the potentials put them, and those tagged 2 moved as one body. The undoped stacks' and crystalline oxides' values were calculated beforehand in the DFT code, with the same PAW files. A threshold shift is the vacuum step of a blank, which is the same stack with a layer of HfO₂, less this stack's.", "check_against_measurements": "This method missed its check: for six elements, differences between mean shifts were 0.32 V off, where 0.25 was allowed and predicting no change gives 0.44. That supports a large change's direction, and not its size. The other quantities are unchecked. No measured shift was compared for Ag. No measured shift was compared for Be.", "limits": "There is no silicon channel, gate metal or fixed charge, and the layer was put at the interface by hand. The potentials have no explicit long-range electrostatics. PET-MAD's energies favour large dipoles more than r²SCAN's do, so it probably exaggerates differences between layers. The slab's free faces can set its gap. The melt's height is fixed by an assumed volume for each oxide, which the added thickness mostly repeats.", "note": "This is one small glass. Its step scatters from glass to glass by 0.6 to 1.2 V, depending on the layer, so only the mean of many is a prediction. A state's shares are as the DFT code divides it among the atoms, and another division would give other shares.", "zero_of_the_shifts": "The blank only adds HfO₂ to HfO₂, which should shift nothing, yet its vacuum step lies 0.26 ± 0.05 V from that of the stack with no layer, for an unknown cause. So the zero of these shifts is unsure by about that much, and those from the blank were mostly more negative than the measured ones.", "threshold_shift_of_all_cells_V": {"mean": -0.872, "standard_error": 0.078, "cells": 122, "mean_from_the_stack_with_no_layer": -0.612}, "r2SCAN": {"vacuum_step_hafnia_less_silica_eV": -1.319, "slab_gap_eV": 2.793, "highest_filled_state_shares": {"O": 0.41, "Si": 0.01, "Hf": 0.02, "Be": 0.0, "Ag": 0.56}, "lowest_empty_state_shares": {"O": 0.41, "Si": 0.03, "Hf": 0.06, "Be": 0.0, "Ag": 0.5}, "threshold_shift_V": -0.225, "largest_force_left_eV_per_angstrom": 0.048, "dopants": {"Ag": {"effective_coordination_number": 2.62, "oxygen_bond_angstrom": 2.245, "share_of_its_oxygens_on_Si": 0.54, "share_of_its_oxygens_on_Hf": 0.62}, "Be": {"effective_coordination_number": 3.7, "oxygen_bond_angstrom": 1.625, "share_of_its_oxygens_on_Si": 0.25, "share_of_its_oxygens_on_Hf": 0.88}}, "Si_O_Si_bridges": 45, "oxygens_on_one_Si": 7, "O_O_bonds": 0}, "structure_from_the_learned_potentials": {"cell_angstrom": [10.5, 10.5, 28.0], "elements": "O Si Si Si O O O Si O O O O O O O Si O O Si Si O O Si O O Si O O Si O Si O Si O Si O O O Si O O O O O Si Si O O O Si O O O O Si O O Si O O O O O Si O Si O Si Si Si O O O O O Hf O Hf O O Hf Hf Hf Hf Hf O O O Hf O O O O Hf O Hf O O O O O O O O O O O O O Hf O Hf Hf O Hf Hf O O O O Hf Hf O O O Hf O O Hf O Hf Hf Hf O O O Hf O O O O Hf O O O Be Ag O Ag Ag Ag Ag Ag O Be O O", "tags": "1110101001101010110001001000111010000111111011110110101010000101001110101111211111112121212222212212122212221221222111112111222111222211221221211111111111111", "positions_angstrom": [[10.421, 7.336, 13.394], [6.513, 9.546, 10.316], [1.166, 9.928, 10.831], [6.634, 8.382, 7.334], [8.467, 10.067, 13.564], [3.826, 2.789, 8.649], [8.893, 1.833, 12.144], [9.465, 2.589, 8.102], [0.504, 2.255, 7.638], [6.026, 8.338, 11.258], [0.881, 8.528, 10.095], [0.215, 10.23, 7.596], [2.871, 10.083, 14.753], [9.564, 5.928, 5.915], [5.194, 0.009, 10.405], [0.152, 10.073, 5.96], [0.53, 4.142, 14.857], [7.992, 4.03, 10.839], [8.408, 1.641, 5.665], [4.251, 2.934, 7.11], [5.741, 6.997, 7.336], [4.614, 0.348, 12.972], [5.97, 5.375, 7.257], [7.142, 5.053, 6.193], [6.173, 5.815, 11.132], [5.689, 0.572, 5.927], [8.088, 7.968, 6.791], [10.138, 7.206, 8.225], [9.222, 2.979, 11.038], [1.612, 5.308, 12.718], [6.536, 4.5, 10.296], [8.391, 1.663, 7.3], [3.872, 3.06, 10.239], [6.766, 9.087, 8.777], [2.854, 0.858, 5.973], [1.548, 0.157, 5.301], [4.211, 0.313, 5.258], [1.217, 0.686, 9.803], [0.069, 7.162, 9.796], [7.682, 7.126, 12.908], [5.401, 3.405, 10.649], [7.865, 10.206, 10.935], [2.811, 4.188, 10.676], [4.683, 4.481, 6.81], [0.489, 5.64, 13.923], [3.937, 0.769, 14.406], [5.118, 6.93, 13.338], [9.273, 2.189, 9.628], [3.076, 2.492, 6.048], [9.201, 6.702, 12.507], [1.039, 5.91, 10.111], [6.43, 4.784, 8.693], [9.342, 6.995, 10.892], [9.149, 4.119, 7.706], [6.21, 7.039, 12.168], [2.651, 0.53, 7.583], [0.186, 3.656, 11.2], [9.586, 7.378, 6.692], [9.504, 0.503, 5.267], [8.792, 3.213, 5.267], [6.974, 1.133, 5.077], [3.433, 1.766, 11.077], [6.045, 9.573, 6.422], [4.001, 0.32, 11.464], [5.433, 1.809, 6.964], [8.686, 4.574, 6.212], [10.445, 10.213, 11.854], [8.893, 0.179, 12.134], [1.393, 4.751, 11.194], [1.196, 0.878, 8.217], [9.504, 5.216, 13.148], [10.424, 8.464, 5.794], [8.365, 2.731, 19.247], [8.31, 5.275, 18.866], [10.134, 3.116, 17.374], [4.841, 6.652, 17.564], [10.156, 1.309, 21.108], [3.122, 4.114, 18.767], [4.897, 7.875, 19.253], [3.312, 8.031, 17.135], [4.996, 1.366, 17.586], [10.023, 4.342, 18.925], [10.335, 8.984, 18.632], [6.568, 9.167, 18.737], [6.656, 5.088, 22.497], [2.997, 0.263, 17.285], [4.908, 9.04, 22.861], [4.844, 2.686, 19.233], [4.908, 7.672, 21.391], [1.075, 9.067, 16.681], [3.152, 3.837, 20.911], [6.656, 6.556, 21.102], [10.16, 3.837, 20.914], [10.156, 5.086, 22.499], [3.154, 1.308, 21.105], [8.382, 1.77, 17.371], [4.903, 3.791, 22.861], [1.409, 9.036, 22.863], [6.533, 2.773, 17.281], [10.155, 6.556, 21.106], [3.216, 2.777, 17.223], [1.408, 3.79, 22.873], [1.405, 0.979, 22.923], [8.406, 0.983, 22.922], [1.151, 1.968, 15.83], [8.402, 6.234, 22.92], [6.663, 3.835, 20.913], [4.907, 0.981, 22.915], [3.364, 2.313, 14.266], [4.907, 2.422, 21.39], [6.664, 9.085, 20.908], [1.201, 1.361, 17.825], [1.406, 7.671, 21.388], [1.405, 6.233, 22.92], [8.407, 7.673, 21.389], [1.559, 6.864, 17.079], [6.212, 8.154, 17.025], [1.549, 7.849, 19.203], [1.403, 6.379, 15.137], [1.407, 10.37, 19.192], [10.156, 10.333, 22.494], [3.111, 9.303, 18.829], [1.475, 2.717, 19.282], [6.344, 5.412, 16.978], [3.158, 6.557, 21.106], [6.658, 10.337, 22.493], [10.158, 9.086, 20.907], [8.409, 8.452, 19.194], [6.61, 4.152, 18.753], [4.829, 5.245, 19.055], [1.405, 2.424, 21.397], [8.408, 2.426, 21.395], [3.155, 10.333, 22.492], [8.411, 3.791, 22.872], [9.84, 0.389, 17.846], [3.263, 5.351, 16.907], [3.155, 5.086, 22.497], [6.66, 1.308, 21.103], [4.862, 10.408, 18.98], [4.908, 6.233, 22.923], [8.41, 9.04, 22.864], [2.393, 3.468, 15.476], [3.155, 9.085, 20.906], [10.148, 7.198, 17.557], [6.962, 0.307, 17.647], [2.409, 9.741, 16.18], [7.113, 1.154, 14.574], [5.093, 0.88, 15.549], [8.229, 6.67, 16.848], [5.99, 5.933, 14.966], [10.147, 9.209, 14.928], [7.245, 8.808, 15.11], [3.096, 7.936, 13.767], [8.88, 2.151, 15.506], [10.246, 2.882, 15.622], [1.329, 5.218, 18.504], [2.673, 9.839, 11.49]]}, "structure_after_r2SCAN": {"cell_angstrom": [10.5, 10.5, 28.0], "elements": "O Si Si Si O O O Si O O O O O O O Si O O Si Si O O Si O O Si O O Si O Si O Si O Si O O O Si O O O O O Si Si O O O Si O O O O Si O O Si O O O O O Si O Si O Si Si Si O O O O O Hf O Hf O O Hf Hf Hf Hf Hf O O O Hf O O O O Hf O Hf O O O O O O O O O O O O O Hf O Hf Hf O Hf Hf O O O O Hf Hf O O O Hf O O Hf O Hf Hf Hf O O O Hf O O O O Hf O O O Be Ag O Ag Ag Ag Ag Ag O Be O O", "tags": "1110101001101010110001001000111010000111111011110110101010000101001110101111211111112121212222212212122212221221222111112111222111222211221221211111111111111", "positions_angstrom": [[10.335, 7.549, 13.221], [6.463, 9.642, 10.264], [1.146, 9.985, 10.825], [6.634, 8.382, 7.334], [8.376, 10.187, 13.487], [3.826, 2.789, 8.649], [8.829, 1.908, 12.128], [9.465, 2.589, 8.102], [0.504, 2.255, 7.638], [5.894, 8.506, 11.247], [0.876, 8.588, 10.079], [0.215, 10.23, 7.596], [2.873, 10.267, 14.595], [9.564, 5.928, 5.915], [5.16, 0.133, 10.252], [0.152, 10.073, 5.96], [0.348, 4.522, 14.79], [7.947, 4.079, 10.844], [8.408, 1.641, 5.665], [4.251, 2.934, 7.11], [5.741, 6.997, 7.336], [4.665, 0.447, 12.828], [5.97, 5.375, 7.257], [7.142, 5.053, 6.193], [6.215, 5.984, 10.973], [5.689, 0.572, 5.927], [8.088, 7.968, 6.791], [10.138, 7.206, 8.225], [9.186, 3.048, 11.028], [1.6, 5.356, 12.735], [6.507, 4.576, 10.292], [8.391, 1.663, 7.3], [3.828, 3.142, 10.224], [6.766, 9.087, 8.777], [2.854, 0.858, 5.973], [1.548, 0.157, 5.301], [4.211, 0.313, 5.258], [1.199, 0.736, 9.797], [0.012, 7.255, 9.792], [7.569, 7.284, 12.832], [5.326, 3.545, 10.699], [7.822, 10.297, 10.869], [2.74, 4.264, 10.617], [4.683, 4.481, 6.81], [0.401, 5.938, 13.801], [3.885, 0.958, 14.181], [4.942, 6.903, 13.115], [9.26, 2.238, 9.633], [3.076, 2.492, 6.048], [9.08, 6.9, 12.385], [0.913, 5.981, 10.189], [6.43, 4.784, 8.693], [9.201, 7.203, 10.778], [9.149, 4.119, 7.706], [6.119, 7.152, 12.063], [2.651, 0.53, 7.583], [0.165, 3.676, 11.238], [9.586, 7.378, 6.692], [9.504, 0.503, 5.267], [8.792, 3.213, 5.267], [6.974, 1.133, 5.077], [3.377, 1.835, 11.023], [6.045, 9.573, 6.422], [3.987, 0.394, 11.348], [5.433, 1.809, 6.964], [8.686, 4.574, 6.212], [10.4, 10.293, 11.815], [8.843, 0.259, 12.069], [1.339, 4.804, 11.205], [1.196, 0.878, 8.217], [9.46, 5.424, 12.963], [10.424, 8.464, 5.794], [8.232, 3.189, 18.999], [8.218, 5.725, 18.597], [10.027, 3.465, 17.137], [4.738, 7.187, 17.397], [10.021, 1.823, 20.856], [3.007, 4.623, 18.477], [4.76, 8.421, 19.032], [3.205, 8.652, 16.88], [4.853, 1.863, 17.321], [9.901, 4.763, 18.659], [10.176, 9.437, 18.393], [6.435, 9.687, 18.509], [6.521, 5.602, 22.245], [2.853, 0.8, 17.055], [4.772, 9.554, 22.61], [4.656, 3.187, 18.945], [4.772, 8.186, 21.139], [0.963, 9.53, 16.504], [3.016, 4.351, 20.659], [6.52, 7.069, 20.85], [10.024, 4.351, 20.662], [10.02, 5.6, 22.248], [3.019, 1.822, 20.854], [8.209, 2.23, 17.128], [4.768, 4.304, 22.61], [1.273, 9.55, 22.611], [6.393, 3.276, 17.026], [10.02, 7.07, 20.855], [3.124, 3.392, 16.772], [1.273, 4.303, 22.622], [1.27, 1.493, 22.672], [8.27, 1.497, 22.67], [0.94, 2.234, 15.513], [8.267, 6.748, 22.669], [6.528, 4.349, 20.662], [4.772, 1.495, 22.664], [3.171, 2.402, 13.86], [4.771, 2.936, 21.138], [6.528, 9.599, 20.656], [1.002, 1.78, 17.568], [1.27, 8.185, 21.136], [1.27, 6.747, 22.669], [8.271, 8.187, 21.137], [1.45, 7.347, 16.895], [6.098, 8.666, 16.806], [1.437, 8.341, 18.961], [1.33, 6.729, 14.976], [1.235, 10.859, 18.969], [10.021, 10.847, 22.242], [2.973, 9.855, 18.615], [1.388, 3.171, 18.992], [6.232, 5.922, 16.828], [3.022, 7.071, 20.854], [6.523, 10.85, 22.241], [10.023, 9.599, 20.655], [8.257, 8.921, 18.956], [6.487, 4.652, 18.513], [4.742, 5.742, 18.879], [1.27, 2.938, 21.146], [8.273, 2.94, 21.143], [3.02, 10.846, 22.241], [8.276, 4.305, 22.62], [9.646, 0.805, 17.596], [3.158, 6.037, 16.899], [3.02, 5.599, 22.246], [6.524, 1.821, 20.851], [4.726, 10.935, 18.747], [4.772, 6.747, 22.672], [8.274, 9.553, 22.612], [2.194, 3.611, 15.011], [3.02, 9.598, 20.654], [10.01, 7.658, 17.327], [6.796, 0.806, 17.414], [2.428, 10.009, 16.05], [6.985, 1.722, 14.199], [5.006, 1.276, 15.316], [8.148, 7.118, 16.475], [5.778, 6.124, 14.83], [10.035, 9.509, 14.834], [7.096, 9.331, 15.006], [3.101, 8.105, 13.725], [8.684, 2.614, 15.259], [10.075, 3.27, 15.441], [1.156, 5.682, 18.279], [2.67, 9.899, 11.444]]}, "run_times": ["melt and quench of 2 cells with the learned potential PET-MAD, 64 runs (157 atoms): 2,013 to 5,368 s each on 4 vCPUs (AMD EPYC, Intel Xeon).", "r²SCAN relaxation, 124 runs (157 atoms): 107 to 749 s each on 16 vCPUs (AMD EPYC, Intel Xeon).", "HSE06 single point, 4 runs (157 atoms): 592 to 692 s each on 16 vCPUs (AMD EPYC)."]}